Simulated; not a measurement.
{"material": "amorphous SiO₂/largely crystalline HfO₂ with an oxide layer of 75% Ti and 25% Ge", "family": "dipole layers between amorphous silica and largely crystalline hafnia", "design": {"dopant": "Ti", "codopant": "Ge", "share": 25}, "added_cations_1e14_per_cm2": {"Ge": 1.81, "Ti": 5.44}, "method": "Learned potentials made this structure. NEP89 quenched the two films, and PET-MAD relaxed them, and then, with every mass set to 25 u, melted the middle of the stack at 5000 K, held it at 3200 K for 4.5 ps, cooled it to 1400 K in 9 ps and then to 100 K, and relaxed it. r²SCAN at 500 eV (PAW, Γ point, dipole correction) then relaxed it for up to 12 steps, towards 0.12 eV/Å. Atoms tagged 0 stayed where the potentials put them, and those tagged 2 moved as one body. The undoped stacks' and crystalline oxides' values were calculated beforehand in the DFT code, with the same PAW files. A threshold shift is the vacuum step of a blank, which is the same stack with a layer of HfO₂, less this stack's.", "check_against_measurements": "This method missed its check: for six elements, differences between mean shifts were 0.32 V off, where 0.25 was allowed and predicting no change gives 0.44. That supports a large change's direction, and not its size. The other quantities are unchecked. No measured shift was compared for Ge. Measured with Ti alone, in other stacks: about +0.25 V for 1 nm of its oxide (Maeng et al., Applied Physics Letters 96, 082905, 2010).", "limits": "There is no silicon channel, gate metal or fixed charge, and the layer was put at the interface by hand. The potentials have no explicit long-range electrostatics. PET-MAD's energies favour large dipoles more than r²SCAN's do, so it probably exaggerates differences between layers. The slab's free faces can set its gap. The melt's height is fixed by an assumed volume for each oxide, which the added thickness mostly repeats.", "note": "This is one small glass. Its step scatters from glass to glass by 0.6 to 1.2 V, depending on the layer, so only the mean of many is a prediction. A state's shares are as the DFT code divides it among the atoms, and another division would give other shares.", "zero_of_the_shifts": "The blank only adds HfO₂ to HfO₂, which should shift nothing, yet its vacuum step lies 0.26 ± 0.05 V from that of the stack with no layer, for an unknown cause. So the zero of these shifts is unsure by about that much, and those from the blank were mostly more negative than the measured ones. This layer's mean shift is negative from the blank and positive from the stack with no layer, so the calculation doesn't show which way it moves a threshold.", "threshold_shift_of_all_cells_V": {"mean": -0.078, "standard_error": 0.054, "cells": 124, "mean_from_the_stack_with_no_layer": 0.187}, "r2SCAN": {"vacuum_step_hafnia_less_silica_eV": -1.506, "slab_gap_eV": 3.159, "highest_filled_state_shares": {"O": 0.95, "Si": 0.0, "Hf": 0.04, "Ti": 0.0, "Ge": 0.0}, "lowest_empty_state_shares": {"O": 0.21, "Si": 0.0, "Hf": 0.06, "Ti": 0.72, "Ge": 0.0}, "threshold_shift_V": 0.229, "largest_force_left_eV_per_angstrom": 0.087, "dopants": {"Ge": {"effective_coordination_number": 3.98, "oxygen_bond_angstrom": 1.742, "share_of_its_oxygens_on_Si": 0.62, "share_of_its_oxygens_on_Hf": 0.38}, "Ti": {"effective_coordination_number": 4.42, "oxygen_bond_angstrom": 1.87, "share_of_its_oxygens_on_Si": 0.46, "share_of_its_oxygens_on_Hf": 0.61}}, "Si_O_Si_bridges": 36, "oxygens_on_one_Si": 24, "O_O_bonds": 0}, "structure_from_the_learned_potentials": {"cell_angstrom": [10.5, 10.5, 29.0], "elements": "O O O O O O Si O Si Si Si O O O O O Si Si Si O O O O O O Si Si Si O O O Si O O O O Si O O O O Si O O O O Si Si O O Si Si O O Si O O O O O Si Si Si Si O O O Si O O O Si O O Hf O O Hf Hf Hf O O O Hf O O O O Hf O O O Hf O O Hf O O O O Hf O Hf O O Hf O O O O O O Hf Hf Hf O Hf Hf O O O Hf Hf O Hf O O O Hf O Hf O O O O O O O O Hf Hf O O Hf O Ti O Ti Ti O O Ti O Ge O O O O O O Ti Ti O O O O O Ge", "tags": "010001100100101110101101100111011110100001101111011100001100000110101010222211121121122122122121222111221222211122111111122211121211212121222211111111111111111111111111", "positions_angstrom": [[2.609, 7.785, 8.256], [9.717, 6.528, 11.173], [5.663, 5.964, 8.473], [4.306, 8.141, 6.308], [8.296, 1.01, 6.145], [7.943, 2.368, 12.215], [9.391, 3.067, 12.0], [8.242, 5.737, 7.468], [5.286, 4.387, 8.407], [8.44, 7.458, 10.981], [10.488, 8.053, 6.422], [6.395, 3.799, 7.398], [4.236, 2.909, 16.601], [2.153, 3.563, 5.688], [8.358, 8.597, 15.081], [1.127, 9.711, 9.581], [6.003, 5.124, 14.297], [8.825, 5.439, 5.982], [1.29, 8.158, 9.111], [3.838, 4.085, 7.745], [4.527, 0.93, 10.171], [0.208, 1.486, 15.746], [0.274, 1.742, 5.978], [5.413, 3.807, 9.899], [3.043, 0.289, 12.408], [6.728, 1.001, 6.475], [0.624, 3.317, 6.222], [4.207, 1.211, 11.747], [7.562, 6.85, 9.81], [9.608, 0.757, 10.717], [6.477, 1.127, 8.103], [5.699, 0.283, 9.259], [8.968, 8.905, 10.574], [6.932, 10.401, 10.246], [3.595, 5.691, 11.237], [6.797, 8.0, 7.492], [0.673, 3.412, 9.412], [1.538, 8.068, 5.904], [9.853, 0.628, 8.172], [2.889, 5.972, 6.233], [6.051, 10.086, 6.051], [2.005, 5.8, 10.993], [9.877, 3.414, 10.456], [4.785, 4.361, 5.328], [5.554, 0.953, 12.582], [1.205, 1.869, 9.557], [5.697, 2.106, 16.511], [0.228, 0.563, 9.53], [9.567, 6.902, 5.684], [1.626, 4.576, 9.994], [3.621, 8.074, 16.353], [8.322, 10.298, 11.084], [9.976, 4.324, 5.652], [4.895, 9.647, 8.372], [7.15, 6.618, 8.285], [6.222, 2.207, 5.491], [8.02, 10.306, 12.676], [1.539, 7.234, 10.413], [7.487, 4.775, 5.219], [0.604, 3.731, 7.776], [3.409, 4.463, 6.211], [5.507, 8.925, 7.054], [6.265, 3.812, 5.777], [8.014, 7.417, 13.965], [3.79, 2.784, 11.929], [0.049, 7.833, 8.074], [0.056, 2.451, 13.03], [2.859, 7.511, 6.672], [9.086, 4.486, 12.733], [9.984, 9.557, 6.073], [4.5, 5.081, 14.887], [9.77, 0.587, 6.565], [8.923, 3.607, 21.767], [1.93, 8.858, 21.774], [7.174, 10.272, 22.252], [3.674, 1.212, 23.781], [0.295, 2.303, 19.71], [2.051, 9.29, 19.525], [0.042, 1.363, 17.816], [5.425, 2.359, 23.355], [5.994, 1.546, 15.075], [1.825, 2.668, 17.574], [3.679, 8.903, 23.732], [9.313, 7.727, 16.874], [2.917, 0.807, 15.696], [1.927, 6.136, 21.964], [7.176, 6.462, 23.776], [6.709, 3.018, 17.408], [7.175, 5.022, 22.251], [1.926, 3.608, 21.77], [1.882, 7.25, 19.538], [5.428, 3.605, 21.768], [3.675, 10.271, 22.256], [7.721, 8.497, 18.005], [8.925, 8.856, 21.77], [5.517, 3.863, 19.473], [0.177, 6.462, 23.779], [5.424, 0.884, 21.967], [7.176, 1.213, 23.777], [1.77, 0.318, 18.196], [6.31, 7.101, 17.668], [5.173, 0.837, 17.559], [8.924, 2.359, 23.352], [3.677, 3.654, 23.726], [0.278, 4.886, 20.048], [1.928, 7.607, 23.356], [1.926, 0.886, 21.966], [0.175, 1.214, 23.779], [3.677, 6.46, 23.777], [0.219, 9.926, 20.13], [0.427, 9.906, 13.983], [5.192, 7.531, 19.196], [0.176, 10.273, 22.255], [3.676, 5.022, 22.251], [8.812, 9.418, 19.55], [3.11, 8.672, 17.79], [1.955, 3.458, 19.588], [3.079, 4.515, 16.14], [3.746, 4.896, 20.148], [3.902, 2.347, 19.35], [9.26, 3.274, 17.888], [5.426, 7.608, 23.352], [1.926, 2.359, 23.354], [0.175, 8.904, 23.73], [5.426, 0.629, 19.569], [9.821, 7.642, 18.945], [7.317, 4.589, 20.009], [8.925, 0.883, 21.964], [3.6, 6.457, 18.759], [5.424, 8.856, 21.768], [2.339, 10.239, 14.148], [6.997, 10.028, 20.163], [5.426, 6.134, 21.962], [8.853, 0.85, 18.852], [7.173, 8.905, 23.727], [3.708, 10.208, 20.143], [7.176, 3.656, 23.729], [3.035, 8.606, 14.962], [0.173, 3.655, 23.726], [0.175, 5.023, 22.252], [8.926, 7.608, 23.356], [8.926, 6.135, 21.965], [2.124, 4.969, 18.2], [8.65, 2.856, 19.751], [5.239, 8.062, 16.363], [9.531, 10.293, 15.078], [9.957, 9.744, 16.882], [7.108, 1.278, 13.45], [4.698, 4.277, 11.492], [1.345, 5.602, 12.496], [0.264, 6.41, 16.979], [0.529, 6.213, 18.775], [8.413, 1.099, 14.868], [10.143, 5.836, 12.702], [6.676, 2.149, 19.877], [5.185, 5.255, 17.969], [9.56, 4.021, 15.397], [1.752, 3.808, 14.917], [7.656, 7.61, 12.402], [6.751, 6.578, 14.524], [3.13, 1.37, 17.36], [8.157, 4.167, 16.508], [8.012, 5.996, 17.006], [3.163, 6.524, 16.65], [5.935, 4.744, 12.724], [6.956, 4.107, 15.105], [9.533, 6.755, 14.063], [0.247, 2.943, 14.724]]}, "structure_after_r2SCAN": {"cell_angstrom": [10.5, 10.5, 29.0], "elements": "O O O O O O Si O Si Si Si O O O O O Si Si Si O O O O O O Si Si Si O O O Si O O O O Si O O O O Si O O O O Si Si O O Si Si O O Si O O O O O Si Si Si Si O O O Si O O O Si O O Hf O O Hf Hf Hf O O O Hf O O O O Hf O O O Hf O O Hf O O O O Hf O Hf O O Hf O O O O O O Hf Hf Hf O Hf Hf O O O Hf Hf O Hf O O O Hf O Hf O O O O O O O O Hf Hf O O Hf O Ti O Ti Ti O O Ti O Ge O O O O O O Ti Ti O O O O O Ge", "tags": "010001100100101110101101100111011110100001101111011100001100000110101010222211121121122122122121222111221222211122111111122211121211212121222211111111111111111111111111", "positions_angstrom": [[2.609, 7.785, 8.256], [9.721, 6.45, 11.177], [5.663, 5.964, 8.473], [4.306, 8.141, 6.308], [8.296, 1.01, 6.145], [7.937, 2.264, 12.021], [9.368, 2.981, 11.782], [8.242, 5.737, 7.468], [5.286, 4.387, 8.407], [8.466, 7.392, 10.954], [10.488, 8.053, 6.422], [6.395, 3.799, 7.398], [4.369, 2.738, 16.436], [2.153, 3.563, 5.688], [8.245, 8.492, 14.903], [1.158, 9.706, 9.561], [6.15, 4.886, 14.074], [8.825, 5.439, 5.982], [1.293, 8.148, 9.11], [3.838, 4.085, 7.745], [4.568, 0.9, 10.179], [0.621, 1.111, 15.13], [0.274, 1.742, 5.978], [5.397, 3.745, 9.868], [3.059, 0.266, 12.397], [6.728, 1.001, 6.475], [0.624, 3.317, 6.222], [4.286, 1.13, 11.772], [7.576, 6.812, 9.795], [9.641, 0.711, 10.683], [6.477, 1.127, 8.103], [5.731, 0.258, 9.259], [9.021, 8.832, 10.576], [6.986, 10.336, 10.222], [3.598, 5.654, 11.22], [6.797, 8.0, 7.492], [0.667, 3.399, 9.375], [1.538, 8.068, 5.904], [9.853, 0.628, 8.172], [2.889, 5.972, 6.233], [6.051, 10.086, 6.051], [2.007, 5.785, 10.996], [9.772, 3.389, 10.246], [4.785, 4.361, 5.328], [5.664, 0.744, 12.502], [1.229, 1.869, 9.552], [5.818, 1.948, 16.323], [0.266, 0.556, 9.502], [9.567, 6.902, 5.684], [1.586, 4.548, 10.034], [3.687, 7.934, 15.961], [8.38, 10.237, 11.048], [9.976, 4.324, 5.652], [4.895, 9.647, 8.372], [7.15, 6.618, 8.285], [6.222, 2.207, 5.491], [8.165, 10.21, 12.676], [1.532, 7.219, 10.413], [7.487, 4.775, 5.219], [0.604, 3.731, 7.776], [3.409, 4.463, 6.211], [5.507, 8.925, 7.054], [6.265, 3.812, 5.777], [7.942, 7.282, 13.871], [3.96, 2.717, 12.014], [0.049, 7.833, 8.074], [0.133, 2.328, 12.637], [2.859, 7.511, 6.672], [9.12, 4.357, 12.622], [9.984, 9.557, 6.073], [4.646, 4.72, 14.587], [9.77, 0.587, 6.565], [9.152, 3.285, 21.382], [2.16, 8.536, 21.389], [7.403, 9.95, 21.867], [3.903, 0.89, 23.396], [0.463, 2.031, 19.304], [2.224, 9.019, 19.146], [0.2, 1.122, 17.318], [5.654, 2.037, 22.97], [6.098, 1.429, 14.882], [1.942, 2.422, 17.174], [3.908, 8.581, 23.347], [9.625, 7.459, 16.433], [3.212, 0.52, 15.494], [2.156, 5.814, 21.579], [7.406, 6.141, 23.391], [6.851, 2.882, 17.155], [7.404, 4.7, 21.866], [2.155, 3.286, 21.384], [2.184, 6.97, 19.17], [5.658, 3.283, 21.383], [3.904, 9.949, 21.87], [8.006, 8.189, 17.596], [9.154, 8.534, 21.385], [5.78, 3.6, 19.059], [0.406, 6.141, 23.393], [5.653, 0.563, 21.581], [7.405, 0.891, 23.392], [1.854, 0.116, 17.892], [6.489, 7.003, 17.025], [5.379, 0.634, 17.293], [9.154, 2.038, 22.967], [3.906, 3.332, 23.341], [0.541, 4.638, 19.644], [2.157, 7.285, 22.971], [2.155, 0.564, 21.581], [0.404, 0.892, 23.394], [3.906, 6.139, 23.392], [0.41, 9.616, 19.792], [0.328, 9.574, 13.524], [5.413, 7.497, 18.575], [0.405, 9.951, 21.87], [3.905, 4.7, 21.865], [9.042, 9.11, 19.15], [3.163, 8.544, 17.376], [2.15, 3.161, 19.206], [3.173, 4.274, 15.831], [4.036, 4.652, 19.759], [4.032, 2.088, 19.036], [9.423, 2.953, 17.503], [5.656, 7.286, 22.967], [2.155, 2.037, 22.969], [0.404, 8.582, 23.345], [5.655, 0.291, 19.261], [10.176, 7.434, 18.461], [7.557, 4.268, 19.655], [9.155, 0.561, 21.579], [3.935, 6.216, 18.403], [5.653, 8.535, 21.382], [2.174, 10.144, 14.017], [7.243, 9.718, 19.782], [5.656, 5.812, 21.577], [9.097, 0.518, 18.428], [7.402, 8.583, 23.342], [3.892, 9.92, 19.758], [7.405, 3.334, 23.343], [2.871, 8.423, 14.661], [0.402, 3.333, 23.34], [0.404, 4.701, 21.866], [9.155, 7.286, 22.97], [9.156, 5.813, 21.579], [2.422, 4.708, 17.834], [8.868, 2.51, 19.387], [5.294, 8.092, 15.876], [9.476, 10.071, 14.592], [10.182, 9.502, 16.331], [7.191, 1.224, 13.362], [4.726, 4.245, 11.457], [1.361, 5.601, 12.511], [0.575, 6.114, 16.558], [0.846, 5.952, 18.365], [8.604, 1.122, 14.727], [10.149, 5.72, 12.682], [6.892, 1.831, 19.501], [5.541, 5.131, 17.628], [9.854, 3.764, 15.118], [1.984, 3.538, 14.494], [7.6, 7.493, 12.331], [6.752, 6.378, 14.507], [3.306, 1.09, 17.13], [8.395, 3.941, 16.171], [8.285, 5.75, 16.619], [3.445, 6.327, 16.309], [6.144, 4.755, 12.47], [7.188, 3.865, 14.758], [9.471, 6.614, 14.051], [0.475, 2.701, 14.316]]}, "run_times": ["melt and quench of 2 cells with the learned potential PET-MAD, 64 runs (168 atoms): 2,078 to 5,121 s each on 4 vCPUs (AMD EPYC, Intel Xeon).", "r²SCAN relaxation, 128 runs (168 atoms): 101 to 669 s each on 16 vCPUs (AMD EPYC, Intel Xeon).", "HSE06 single point, 4 runs (168 atoms): 376 to 597 s each on 16 vCPUs (AMD EPYC)."]}